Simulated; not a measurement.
{"formula": "Pd2Ag2Al", "space_group": "I4/mmm", "property": "plasma frequency and Fermi velocity", "method": {"name": "r²SCAN", "program": "The DFT code and BoltzTraP2 26.3.1", "known_error": "In our tests on 28 metals, its plasma frequencies missed the measured ones by 13% in the median and were mostly too high, most of all in the magnets Fe and FeSn, at 1.7 and 2.6 times the measured."}, "notes": ["BoltzTraP2 interpolated the bands from 641 irreducible k-points. The sums over the Fermi surface are at 300 K, without spin–orbit coupling. The plasma frequency is Drude's, unscreened. All electrons are taken to have one mean free path λ, which isn't calculated. Correlations that make electrons heavier are left out."], "values": {"plasma_frequency_eV": 6.7, "rms_fermi_velocity_1e5_m_per_s": 10.9, "resistivity_times_mean_free_path_1e-16_ohm_m2": 12.8, "lowest_plasma_frequency_eV": 6.22, "highest_plasma_frequency_eV": 7.58, "resistivity_times_mean_free_path_along_best_axis_1e-16_ohm_m2": 11.0, "resistivity_times_mean_free_path_along_worst_axis_1e-16_ohm_m2": 13.9}, "structure": {"cell": {"a": 2.913, "c": 18.276}, "sites": [["Pd", "4e", 0, 0, 0.4158], ["Ag", "4e", 0, 0, 0.1944], ["Al", "2a", 0, 0, 0]], "relaxed_in": "r²SCAN", "starting_structure": "a calculated one from the Alexandria database"}, "ground_state": {"method": "r²SCAN", "program": "dft", "energy_above_hull_meV_per_atom": 0, "magnetic_order": "none"}, "notes_on_the_results": {"notes": ["The plasma frequency is 6.22 eV in the ab plane and 7.58 along c, with a root mean square of 6.70. On their own k-mesh, these sums have 0.23 states per eV and atom at the Fermi level.", "The resistivity times λ is 13.9 × 10⁻¹⁶ Ω m² in the ab plane and 11.0 along c, with a harmonic mean of 12.8."]}, "run_times": {"this_property": ["r²SCAN single point with band energies, 4 runs (5 atoms, 675 k-points): from 10 s (bands at 106 k-points) to 20 s (bands at 320 k-points) on 4 vCPUs (AMD EPYC), summing to 59 s.", "r²SCAN single point with band energies (5 atoms, 675 k-points, bands at 641 k-points): 15 s on 16 vCPUs (AMD EPYC).", "BoltzTraP2, band interpolation and Boltzmann transport, 3 runs (5 atoms, 5 bands): from 9 s (106 irreducible k-points) to 13 s (641 irreducible k-points) on 4 vCPUs (Intel Xeon), summing to 31 s.", "Together these used 10 vCPU-minutes."]}}